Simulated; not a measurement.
{"formula": "MnFeRu2", "space_group": "P4/mmm", "property": "magnetocrystalline anisotropy and orbital moments", "method": {"name": "r²SCAN with spin–orbit coupling, in the projected form, by second variation, summed by tetrahedra, without the spins' canting", "program": "dft", "known_error": "On 20 ferromagnetic metals in our tests, given their measured structures and orders, it had the measured easy direction for 16 and the anisotropy constant within a factor of two for 10, but another order can reverse its sign. r²SCAN has no unique form for spins that can tilt. On 60 random magnets with small cells, in the DFT code but with smearing, older PAW data and coarser k-meshes, the spin–orbit part in its multicollinear form, which we trust less, differed from the projected form's by a median of 21%, and had the other sign for 6."}, "notes": ["These values belong to the calculated collinear order, which may well not be the real one, and another order would have others.", "The anisotropy is for 0 K, and includes the dipolar energy. We haven't tested the orbital moments against measurements.", "The remaining notes are on the crystal's structure and ground state.", "r²SCAN puts the magnetic metals Cr, Fe and Co too low in energy beside many of their compounds, so one that has been made can seem unstable, most of all where that element is among its competing phases.", "r²SCAN can give a metal moments that are too large, or that the real one lacks, and can choose the wrong order."], "caution": "The crystal's structure or ground state is in some doubt; see the notes after the results.", "values": {"anisotropy_constant_MJ_per_m3": 0.94, "anisotropy_energy_meV_per_magnetic_atom": 0.16, "easy_axis": "b", "hard_axis": "c", "direction_is_clear_of_the_k_point_error": true, "orbital_moments_μB": {"spins along b": {"Mn": 0.026, "Fe": 0.062, "Ru": 0.012}, "spins along a": {"Mn": 0.026, "Fe": 0.059, "Ru": 0.011}}}, "structure": {"cell": {"a": 4.197, "c": 3.003}, "sites": [["Mn", "1a", 0, 0, 0], ["Fe", "1c", 0.5, 0.5, 0], ["Ru", "2e", 0, 0.5, 0.5]], "relaxed_in": "r²SCAN", "starting_structure": "a calculated one from the Alexandria database"}, "ground_state": {"method": "r²SCAN", "program": "dft", "energy_above_hull_meV_per_atom": 39, "magnetic_order": "antiferromagnetic", "kind_of_order_is_decided_in_this_method": false}, "notes_on_the_results": {"notes": ["In the calculated order, spins are opposed in half of the Fe–Mn pairs at 2.97 Å and in none of the Fe–Fe pairs at 3.00 Å. The real crystal's pattern can be another.", "Spin–orbit coupling is added to the collinear state by second variation. In r²SCAN the spin moments within atomic spheres are Mn ±3.45; Fe ±3.20; Ru ±0.48 and 0.00 μB. The magnetic atoms are taken to be those of Mn and Fe.", "The easiest direction is b. Spins along a cost 0.156 meV per magnetic atom more, and along c, the hardest, 0.277. The barrier between the first two is K = 0.94 MJ/m³, to within about 0.04 from the k-points and how they are summed. The order has less symmetry than the crystal, and these directions are for one of its domains.", "In meV per magnetic atom, the energy along a less that along b is made of +0.215 from spin–orbit coupling in second variation with smearing, +0.001 from removing the smearing and −0.061 from the dipolar fields between the atoms (without a sample's shape). Half the change in each element's spin–orbit energy is Mn +0.011, Fe +0.026, Ru +0.169. That splits what two elements cause together equally between them, and would add up to the first part if second order were exact.", "Orbital moments are means over a site's atoms, projected on orthogonalised (Löwdin) atomic orbitals, in second variation, and positive where parallel to the atom's spin.", "The dipolar part is summed over the spin density of the run without spin–orbit coupling. It leaves out each atom's field on itself, taking an atom to be all the points that lie nearest to it.", "In its projected form, r²SCAN sees the spin density only along the direction that is being tested, so a tilt of the spins away from that direction has no exchange field. Symmetry lets the spins cant when they lie along some of these directions. The projected form leaves out the energy of that canting, which can exceed the whole anisotropy, and reverse its sign.", "The finest k-mesh has 1,960 points. The directions' energies are summed on it by tetrahedra, which have no smearing but converge more slowly with the k-mesh. The density, the spin and orbital moments and the elements' shares have a Gaussian smearing of 0.1 eV. The PAW data and the cutoff, of 561 eV, are the defaults of the DFT code.", "The remaining notes are on the crystal's structure and ground state.", "The crystal's relaxation moved far from the starting structure."]}, "run_times": {"this_property": ["r²SCAN single point (16 atoms, 245 k-points, spin-polarised): 39 s on 8 vCPUs (Intel Xeon).", "NumPy and SciPy, dipolar sum over the spin density: 7 s on 8 vCPUs (Intel Xeon).", "r²SCAN single point with force-theorem magnetic anisotropy, continued from the converged state (16 atoms, 245 k-points, 1,960-point k-mesh for the non-self-consistent bands, spin-polarised): 9.5 min on 8 vCPUs (Intel Xeon).", "Together these used 82 vCPU-minutes."]}}